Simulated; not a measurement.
{"material": "amorphous C₈₀H₂₀ at 2.310 g/cm³", "nominal_atomic_percent": {"C": 80.0, "H": 20.0}, "how_its_cells_were_made": "Learned potentials (NEPs) cooled 6 melts of about 118 atoms (starting temperature 4000 K) at 140 to 560 K/ps, at the stated density. Of several coolings of each, the amorphous one of lowest energy was annealed by the learned potential PET-MAD. The amorphous ones were 5 from NEP89. VASP, in r²SCAN+rVV10 without spin, then relaxed each glass's atoms at 0 K. Springs hindered gas molecules from forming while it was hot. The density is an input. So fast a quench leaves far more dangling bonds than a real film has, and the composition may really crystallise or unmix.", "remarks": ["Some of these results are doubtful; see the notes after them."], "cell": "Number 1 of 5. One cell's values scatter about the glass's.", "atoms_in_the_cell": {"C": 95, "H": 24}, "structure": {"method": "A learned potential's quench, last relaxed in r²SCAN+rVV10 by our DFT code.", "cubic_cell_side_angstrom": 9.427, "positions_angstrom": {"C": [[5.62, 7.49, 1.11], [7.18, 3.62, 6.88], [7.69, 9.01, 0.83], [8.64, 6.02, 3.25], [6.81, 6.91, 8.38], [4.71, 1.45, 7.45], [3.16, 3.59, 7.37], [6.83, 4.29, 2.62], [3.07, 0.72, 1.12], [5.7, 2.31, 4.67], [9.25, 3.01, 9.08], [6.83, 2.95, 0.29], [2.03, 4.08, 6.63], [7.77, 4.9, 3.67], [1.65, 5.42, 6.59], [0.58, 4.32, 4.76], [6.69, 7.54, 3.29], [5.58, 5.21, 0.44], [7.73, 5.79, 6.04], [3.9, 9.1, 1.66], [5.99, 5.33, 1.87], [9.24, 8.35, 3.02], [5.38, 4.4, 2.87], [6.58, 4.49, 7.7], [3.97, 0.56, 5.1], [6.05, 6.79, 2.17], [1.04, 6.61, 1.7], [6.63, 5.93, 7.17], [6.94, 9.41, 9.0], [8.76, 1.23, 4.1], [3.91, 8.43, 5.41], [8.16, 7.27, 3.26], [5.11, 7.85, 6.2], [8.67, 2.54, 3.79], [3.64, 4.52, 8.3], [7.72, 4.25, 5.73], [5.57, 5.57, 4.99], [8.08, 6.68, 9.27], [3.65, 0.63, 3.68], [1.15, 4.49, 3.29], [3.65, 2.28, 6.9], [3.12, 1.64, 5.79], [8.64, 0.28, 3.0], [8.41, 8.58, 7.18], [8.77, 2.94, 2.38], [2.19, 2.45, 5.05], [4.11, 6.87, 8.76], [1.52, 2.64, 1.39], [5.08, 8.83, 1.04], [4.63, 4.19, 9.33], [2.45, 1.71, 1.89], [6.04, 1.73, 0.82], [7.73, 0.47, 1.97], [8.57, 3.85, 4.56], [1.38, 3.41, 5.64], [5.88, 8.71, 6.89], [3.38, 5.32, 3.81], [5.44, 0.96, 5.2], [5.48, 6.62, 9.3], [1.31, 7.58, 7.34], [8.54, 7.88, 0.69], [9.03, 0.34, 7.89], [3.71, 8.79, 3.07], [3.22, 5.94, 8.3], [6.96, 8.33, 7.87], [5.33, 6.32, 6.28], [1.79, 8.81, 7.63], [0.7, 5.92, 3.04], [2.87, 6.58, 4.01], [1.09, 2.38, 0.06], [6.12, 4.1, 9.01], [1.76, 1.45, 8.72], [3.12, 1.04, 9.21], [6.87, 1.64, 1.88], [4.4, 0.91, 8.64], [0.62, 3.64, 2.1], [0.76, 5.73, 5.44], [5.56, 0.46, 0.09], [3.15, 1.76, 3.11], [7.39, 3.08, 1.84], [4.79, 5.09, 4.02], [8.09, 2.33, 9.06], [6.97, 5.29, 4.89], [2.57, 4.25, 3.42], [1.38, 6.71, 4.19], [0.1, 7.75, 1.63], [3.66, 7.81, 4.04], [2.75, 2.88, 3.86], [5.78, 0.76, 6.63], [9.03, 6.4, 6.09], [2.08, 6.36, 7.47], [0.87, 8.15, 4.11], [1.02, 0.53, 7.9], [9.36, 7.44, 6.9], [8.03, 0.98, 8.63]], "H": [[3.82, 7.9, 8.72], [6.29, 7.35, 4.28], [8.88, 6.29, 8.64], [0.93, 5.96, 0.83], [5.43, 2.32, 3.63], [4.32, 3.4, 0.58], [6.77, 1.17, 6.81], [2.84, 8.9, 7.82], [5.15, 3.08, 5.2], [9.2, 4.09, 9.17], [6.74, 2.53, 4.74], [8.13, 8.94, 6.17], [7.32, 2.58, 7.06], [0.42, 4.38, 1.34], [1.67, 8.85, 3.92], [0.42, 8.46, 5.04], [4.74, 3.65, 2.42], [6.01, 0.24, 4.61], [6.49, 8.59, 3.11], [8.85, 0.9, 5.13], [7.89, 5.89, 0.58], [3.03, 8.21, 6.0], [4.43, 5.88, 6.68], [2.08, 6.95, 1.71]]}}, "density": {"method": "It's an input.", "g_per_cm3": 2.31}, "pressure": {"method": "The static pressure at that density, in r²SCAN+rVV10 by our DFT code.", "known_error": "It was within 1.5 GPa of VASP's in 19 films. It depends on the quench, and isn't a prediction of a deposited film's stress.", "gpa": 7.2}, "thermal_conductivity": {"method": "Calculated by the harmonic theory of Allen and Feldman, in r²SCAN+rVV10 without spin, by our plane-wave PAW DFT code. That relaxed the cell's atoms again at its volume, to 0.003 eV/Å, and found its force constants by perturbation theory, at 500 eV and the k-point (¼, ¼, ¼). They were interpolated to 4×4×4 wavevectors. The long-ranged forces of the Born charges are left out in this cell, where the filled and empty levels at that k-point, which may be a defect's, lie within 0.5 eV, and the levels there are smeared by 0.05 eV. A mode's diffusivity sums its couplings to the others by the heat flux, and we gave that sum's delta function a Gaussian's standard deviation of 2.7 meV, which is four spacings of the lower half of the modes. The modes have Bose–Einstein statistics, and the structure is frozen at every temperature. Anharmonicity, the long free paths of sound waves, any electrons' heat and a film's interfaces are left out.", "known_error": "It failed its check, and can read far too low. For 17 films of silicon nitride, silicon and carbon at room temperature, it gave a median 0.7 of the measured value, and 0.4 to 1.0 for eight in ten. It told them apart no better than one constant does. Hydrogenated silicon came out at a third of the measured value, and a bulk diamond-like carbon at under a tenth. Three carbon films read 0.8 to 1.5 at room temperature, and 0.4 to 0.9 at 100 K.", "cautions": ["Some of these results are doubtful; see the notes after them."], "at_300_k_w_per_m_k": 1.48, "along_x_y_and_z_at_300_k_w_per_m_k": [1.45, 1.64, 1.35], "by_temperature_w_per_m_k": {"100 K": 0.381, "150 K": 0.684, "200 K": 0.981, "250 K": 1.25, "300 K": 1.48, "400 K": 1.83, "500 K": 2.06, "600 K": 2.22}, "notes_on_the_results": {"cautions": ["In this cell, halving or doubling the Gaussian changes the value at 100 K by 21%."]}}, "notes_on_the_results": {"remarks": ["1 of the 6 melts ended with crystallites or stacked layers, and is left out."]}, "run_times": ["r²SCAN+rVV10 relaxation, perturbation theory and Allen–Feldman sums in our DFT code (119 atoms): 451 s on 16 vCPUs (AMD EPYC)."]}